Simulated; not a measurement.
{"formula": "CrNbF6", "space_group": "I4/mmm", "property": "surface energy and band edges", "of": {"face": "(1 1 0)", "termination": "half a plane of F, with CrNbF4 at 2.02 Å beneath it as cut"}, "method": {"name": "r²SCAN+U (U = 1 eV on Cr) on a slab, with HSE06 for the band edges that are marked so", "program": "dft", "known_error": "Magnets with a gap are untested, and on ten faces of other crystals ionisation energies were on average 0.8 eV too low in r²SCAN and 0.4 eV off in HSE06, and up to 1.7 and 1.1 too low. No slab in those tests had a U."}, "notes": ["The slab was started in the crystal's magnetic order, and no other was tried at the face.", "The band edges are the crystal's own, and leave out the face's states in the gap.", "The moments are sizes, for each element's outermost atoms, however deep those lie. Each is within a sphere whose radius is about 0.4 of its atom's shortest bond, so a change in that bond at the face changes the value by that alone.", "The cut leaves half of one plane on each side, and a face that ends in a whole plane can have very different values.", "The cut breaks 5.8 Cr–F (1.98 Å) bonds per nm², for the two new faces together.", "The slab is bare and stoichiometric. A learned potential (PET-OMat) chose its cut and starting positions, from which r²SCAN+U relaxed it, with its middle held. A reconstruction may have been missed.", "The remaining notes are on the crystal's structure and ground state.", "A real form can lie above another if it is made at high pressure or temperature. DFT can also misrank two forms, as r²SCAN puts rutile above anatase, and hcp Co above bcc.", "r²SCAN+U can choose the wrong magnetic order, or give one to a crystal that really has none."], "caution": "Some of these results are doubtful; see the notes after them.", "values": {"surface_energy_J_per_m2": 0.37, "ionisation_energy_eV": 4.62, "electron_affinity_eV": 3.69, "ionisation_energy_hse06_eV": 5.68, "electron_affinity_hse06_eV": 3.18, "gap_at_face_eV": 0.6, "empty_surface_states_below_conduction_bottom_eV": 0.33, "tensile_surface_stress_averaged_over_directions_N_per_m": 2.7, "outer_atoms_move_out_from_slab_middle_A": {"F": -0.08}, "moment_within_spheres_of_topmost_atoms_μB": {"Nb": 0.43, "Cr": 3.09}, "their_moment_within_spheres_in_the_crystal_μB": {"Nb": 0.46, "Cr": 3.11}}, "structure": {"cell": {"a": 5.659, "c": 8.593}, "sites": [["Cr", "2a", 0, 0, 0], ["Nb", "2b", 0, 0, 0.5], ["F", "4e", 0, 0, 0.2776], ["F", "8h", 0.2474, 0.2474, 0]], "relaxed_in": "r²SCAN+U (U = 1 eV on Cr)", "starting_structure": "a calculated one from the Materials Project", "slab": {"atoms": 80, "thickness_A": 20.0, "surface_cell": {"a": 8.0, "b": 8.59, "gamma": 90.0}}}, "ground_state": {"method": "r²SCAN+U", "program": "dft", "energy_above_hull_meV_per_atom": 41, "magnetic_order": "antiferromagnetic"}, "notes_on_the_results": {"notes": ["In HSE06 the crystal and the slab may have their open shells in different states, so its band edges are less sure.", "In the slab's middle, the orbitals that have a U started from the crystal's own filling. Near its faces they went on from a thinner slab's, which had started from that too. The free atoms were slightly shaken. Some or all of the outer Cr ions ended in another filling than the crystal's. The outer ions' other fillings weren't searched, and one may lie lower.", "The remaining notes are on the crystal's structure and ground state.", "Another structure of this formula, one built by analogy with a form of NbVF₆, in space group P-1, lies 9 meV per atom below the crystal.", "The crystal has moments on Nb, which has no U, and in our tests on such compounds the gap in r²SCAN+U was typically a third of HSE06's."]}, "run_times": {"this_property": ["The learned potential PET-OMat, first guess at the structure, which DFT may not use (16 atoms): 9 s on 4 vCPUs (AMD EPYC).", "The learned potential PET-OMat, screening and relaxations of candidate slabs, 3 runs (at most 96 atoms): from 2.5 min (1 face) to 13 min (12 faces) on 16 vCPUs (AMD EPYC), summing to 20 min.", "r²SCAN+U relaxation in a fixed cell, 9 runs (spin-polarised): from 72 s (16 atoms, 100 k-points, 8 steps) to 15 min (96 atoms, 6 k-points, cell with vacuum, 11 steps) on 16 vCPUs, summing to 49 min.", "r²SCAN+U single point, 2 runs (16 atoms, spin-polarised): 17 s (100 k-points) and 32 s (144 k-points) on 4 vCPUs (AMD EPYC).", "r²SCAN+U single point, 9 runs (spin-polarised): from 24 s (32 atoms, 9 k-points, cell with vacuum) to 15 min (96 atoms, 21 k-points, cell with vacuum) on 16 vCPUs (AMD EPYC), summing to 26 min.", "r²SCAN+U single point with band energies, 2 runs (spin-polarised, cell with vacuum): 2.5 min (48 atoms, 25 k-points, bands at 38 k-points) and 5.3 min (80 atoms, 16 k-points, bands at 20 k-points) on 16 vCPUs (AMD EPYC).", "r²SCAN+U single point with band energies, 2 runs (16 atoms, bands at 1 k-point, spin-polarised): 9 s (32 k-points) and 13 s (64 k-points) on 4 vCPUs (AMD EPYC).", "HSE06 single point with band energies (16 atoms, 32 k-points, bands at 2 k-points, spin-polarised): 25 s on 16 vCPUs (AMD EPYC).", "HSE06 single point, 2 runs (spin-polarised, cell with vacuum): 22 min (32 atoms, 9 k-points) and 71 min (48 atoms, 4 k-points) on 16 vCPUs (AMD EPYC).", "Together these used 53 vCPU-hours.", "These runs were for 3 cuts of its faces together."]}}